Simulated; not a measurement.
{"formula": "FrTlF3", "space_group": "Fm-3m", "property": "refractive index and optical absorption", "method": {"name": "r²SCAN by independent particles, moved to HSE06's gap, without excitons, local fields, phonons or spin–orbit coupling", "program": "dft", "known_error": "In our tests on 54 crystals with direct gaps over 1.2 eV, it missed the refractive index measured below the gap by 3% on average, while Abbe numbers were about a quarter too high, and absorption near the edge was often only half the measured."}, "notes": ["If p, d or f levels of Tl form a band edge, spin–orbit coupling mixes them, which can brighten a weak or forbidden transition, though not one that parity forbids.", "The onsets share the error of HSE06's gap. In our tests on 150 semiconductors to which it gave 1 to 4 eV, HSE06 missed the measured gap by 0.3 eV on average, and was up to about 1 eV too narrow in ionic ones.", "Coordinates of k are in the reciprocal axes of the conventional cell.", "The remaining notes are on the crystal's structure and ground state.", "Nearly all the compounds of Fr from which the hull is built are copies of like elements' compounds, so a missing competing phase is likelier than usual.", "The gap of a halide in r²SCAN is typically 25 to 35% too narrow, by our tests."], "values": {"refractive_index_at_long_wavelengths": 1.72, "electronic_permittivity": 2.95, "refractive_index_at_589_nm": 1.77, "abbe_number": 19, "onset_of_direct_absorption_at_1_per_μm_eV": 4.03, "onset_above_band_gap_eV": 0.57, "onset_of_direct_absorption_at_10_per_μm_eV": 4.03, "direct_absorption_at_589_nm_per_μm": 0, "efficiency_of_an_ideal_solar_cell_0.5_μm_thick_by_direct_absorption_percent": 0.0}, "structure": {"cell": {"a": 9.632}, "sites": [["Fr", "8c", 0.25, 0.25, 0.25], ["Tl", "4a", 0, 0, 0], ["Tl", "4b", 0.5, 0.5, 0.5], ["F", "24e", 0.2259, 0, 0]], "relaxed_in": "r²SCAN", "starting_structure": "a guess, made by putting other elements into another crystal's structure, with its cell estimated from like compounds, by learned potentials and a fit to DFT's volumes"}, "ground_state": {"method": "r²SCAN", "program": "dft", "energy_above_hull_meV_per_atom": 0, "magnetic_order": "none"}, "notes_on_the_results": {"notes": ["Every transition is moved up by 0.80 eV, which makes the least direct gap 4.03 eV, as in HSE06. The band gap in HSE06 is 3.45 eV, and without phonons nothing is absorbed between the two.", "The transition across r²SCAN's least direct gap, at a point near k = (0.83, 0.57, 0.08), is weak: its Kane energy 2|p|²/m is 0.93 eV, as a mean over polarisations. The first transition at that point whose mean Kane energy is 1 eV or more lies 2.56 eV higher. But absorption is strong just above that gap, so the transition across the least direct gap doesn't describe the edge.", "Up to 11 eV, the mean ε₂, smoothed by 0.1 eV, has peaks of 4.4 at 4.1 eV, 2.4 at 6.5 eV, 2.7 at 7.5 eV and 1.6 at 9.0 eV."]}, "run_times": {"this_property": ["HSE06 single point with band energies (10 atoms, 4×4×4 k-mesh, bands at 1 k-point): 8 s on 16 vCPUs (AMD EPYC).", "r²SCAN single point with independent-particle optics, 2 runs (10 atoms, 4×4×4 k-mesh): 13 s (1 k-point for the optics, 20 empty bands) and 77 s (43 empty bands, k·p interpolation between the k-points) on 4 vCPUs (Intel Xeon).", "Together these used 8.1 vCPU-minutes."]}}